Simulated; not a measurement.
{"formula": "Ba2PN3", "space_group": "P-1", "property": "large polarons", "method": {"name": "r²SCAN, by Fröhlich's model and Feynman's solution of it, from the band masses, the Born charges and the vibrations at Γ", "program": "dft", "known_error": "In our tests on six simple semiconductors and halides, the electrons' coupling lay within 20% of the value that follows from measurements in five (listed by Devreese, arXiv:cond-mat/0004497) and was half of it in CuCl (whose measured phonon we took from memory), and holes, edges of d or f bands and compounds of Pb, Bi or Po weren't tested."}, "notes": ["Masses are in electron masses, at the polar phonons' energy from each band edge, and α is the Fröhlich coupling. The model leaves out short-range forces, which can trap a carrier whatever its α.", "Here k is in the reciprocal vectors of the cell that is given.", "The remaining notes are on the crystal's structure and ground state.", "The gap in r²SCAN is typically 20 to 30% too narrow, by our tests."], "caution": "Some of these results are doubtful; see the notes after them.", "values": {"electron_frohlich_coupling": 2.45, "electron_polaron_binding_meV": 112, "electron_polaron_mass_m_e": 1.2, "hole_frohlich_coupling": null, "hole_polaron_binding_meV": null, "hole_polaron_mass_m_e": null, "mean_longitudinal_polar_phonon_meV": 45}, "structure": {"cell": {"a": 5.942, "b": 6.208, "c": 6.973, "alpha": 72.72, "beta": 66.41, "gamma": 62.31}, "sites": [["Ba", "2i", 0.0752, 0.1921, 0.1602], ["Ba", "2i", 0.3289, 0.5605, 0.3028], ["P", "2i", 0.3744, 0.0552, 0.6797], ["N", "2i", 0.1817, 0.3365, 0.7266], ["N", "2i", 0.3166, 0.9616, 0.4979], ["N", "2i", 0.3914, 0.8489, 0.887]], "relaxed_in": "r²SCAN", "starting_structure": "a guess, made by putting other elements into another crystal's structure, and relaxing or resizing it with learned potentials"}, "ground_state": {"method": "r²SCAN", "program": "dft", "energy_above_hull_meV_per_atom": 0, "magnetic_order": "none"}, "notes_on_the_results": {"notes": ["ε∞ is 5.16 and ε₀ is 22.1, and 1/ε∞ − 1/ε₀, as a mean over directions, is 0.148. The longitudinal polar modes that screen most lie between 25 and 117 meV. One mean stands for them only roughly.", "Electrons, at the zone-boundary point k = (0, 0.5, 0.5): the conductivity mass is 0.69, and α uses ⟨√m⟩² = 0.80, over 2 bands. Summed over the polar modes, α is 2.45, and with a mean phonon of 44 meV the length √(ħ/2mω) is 10.4 Å. The polaron is bound by 112 meV, and its mass is 1.2. With the band's anisotropy, the coupling is taken to add to the polaron's mass as α = 2.84 would in a round band. The bands' mixing, which is left out, would make the polaron heavier. By direction and band, the masses run from about 0.36 to 2.6 or more, so one mass stands for them only roughly.", "Holes, at Γ: the conductivity mass is 1.7, and α uses ⟨√m⟩² = 2.0. Summed over the polar modes, α is 3.88, and with a mean phonon of 44 meV the length √(ħ/2mω) is 6.6 Å. The polaron is bound by 182 meV, and its mass is 5.7. With the band's anisotropy, the coupling is taken to add to the polaron's mass as α = 4.65 would in a round band. By direction and band, the masses run from about 1.1 to 6.1 or more, so one mass stands for them only roughly. None of these numbers for the holes counts as a value, since in r²SCAN another valley at a point near k = (−0.12, 0.43, 0.24), or a flat stretch of the band, lies within 0.05 eV of their edge, and the model leaves that out."]}, "run_times": {"this_property": ["r²SCAN DFPT Γ-point phonons, permittivity and Born charges with their ground state (12 atoms, 80 k-points, further k-points of its own for the field's response): 34 s on 16 vCPUs (AMD EPYC).", "r²SCAN single point with band energies, 2 runs (12 atoms, 48 k-points, bands at 189 k-points): 9 to 12 s each on 16 vCPUs (AMD EPYC).", "r²SCAN single point with band energies, 3 runs (12 atoms, 48 k-points): from 9 s to 12 s (both of those: bands at 30 k-points) on 4 vCPUs (AMD EPYC), summing to 32 s.", "Together these used 17 vCPU-minutes."]}}